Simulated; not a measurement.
{"formula": "BaDy2CuO5", "space_group": "Pnma", "property": "relaxed structure and ground state", "method": {"name": "PBEsol", "program": "our DFT code", "in_general": "The crystal is relaxed with density functional theory in our DFT code, a plane-wave PAW code, using PBEsol, a GGA functional, with spin. DFT starts from a learned potential's guess (PET-MAD or PET-OMat) where that lies near the starting structure, and from the starting structure too where the guess goes far. A few collinear magnetic orders are tried wherever a moment survives, and the relaxation keeps the starting symmetry unless such an order lowers it. All this is at 0 K, for perfectly ordered crystals, without zero-point energy, spin–orbit coupling, a Hubbard U or long-range dispersion forces.", "caveats": ["Holding 4f in the core can leave false steps in formation energy against La and Lu, which keep it in the valence. We haven't measured them in PBEsol. A frozen 4f shell overstates the lanthanides' contraction. In our r²SCAN tests against measured cells, insulators' volumes were typically 2% too large with Pr or Nd and 1 to 2% too small with Dy to Tm, against 0.5% too large with Y, La or Lu.", "Our PAW files hold the 4f electrons of Dy in the core, as those of a trivalent ion, so its 4f moments and levels are left out unless a method treats that shell by name."]}, "notes": ["Dy is calculated as trivalent, with its 4f electrons held in the core, so their moment and levels are left out. Its PAW file is pslibrary's, regenerated by Quantum ESPRESSO 7.5's atomic code with an added f projector that was set by agreement with VASP.", "Holding 4f in the core can leave false steps in formation energy against La and Lu, which keep it in the valence. We haven't measured them in PBEsol. A frozen 4f shell overstates the lanthanides' contraction. In our r²SCAN tests against measured cells, insulators' volumes were typically 2% too large with Pr or Nd and 1 to 2% too small with Dy to Tm, against 0.5% too large with Y, La or Lu."], "values": {"volume_Å3_per_atom": 13.36, "density_g_per_cm3": 8.37, "formation_energy_eV_per_atom": -2.8, "band_gap_eV": 0.76, "least_direct_gap_eV": 0.77, "magnetic_order_without_4f_moments": "antiferromagnetic", "net_spin_moment_without_4f_moments_μB_per_formula_unit": 0.0, "largest_atomic_spin_moment_without_4f_moments_μB": 0.53}, "structure": {"cell": {"a": 12.07, "b": 5.618, "c": 7.094}, "sites": [["Ba", "4c", 0.095, 0.25, 0.0687], ["Dy", "4c", 0.212, 0.25, 0.6143], ["Dy", "4c", 0.4254, 0.25, 0.8973], ["Cu", "4c", 0.3395, 0.25, 0.2843], ["O", "4c", 0.4003, 0.25, 0.5805], ["O", "8d", 0.0669, 0.5065, 0.665], ["O", "8d", 0.2273, 0.004, 0.3549]], "relaxed_in": "PBEsol", "starting_structure": "a measured one from the Crystallography Open Database", "before_relaxation": {"space_group": "Pnma", "cell": {"a": 12.248, "b": 5.66, "c": 7.173}, "sites": [["Ba", "4c", 0.0955, 0.25, 0.0704], ["Dy", "4c", 0.2111, 0.25, 0.6158], ["Dy", "4c", 0.4259, 0.25, 0.8961], ["Cu", "4c", 0.3406, 0.25, 0.285], ["O", "4c", 0.4005, 0.25, 0.5683], ["O", "8d", 0.0643, 0.5044, 0.6628], ["O", "8d", 0.2338, 0.0038, 0.3352]]}}, "measured": ["Measured at an unlisted temperature: a = 12.248 Å, b = 5.660 Å and c = 7.173 Å (Kan et al., Journal of the European Ceramic Society 21, 2593, 2001; COD 1526528). The relaxed volume is 3.3% smaller. In the measured cell, the relaxed fractional coordinates put every atom within 0.17 Å of its measured place."], "notes_on_the_results": {"notes": ["Relaxed BaDy₂CuO₅: space group Pnma, 36 atoms in the primitive cell, 13.36 Å³ per atom, 8.37 g/cm³", "Neighbours: Ba has 11 O at 2.58 to 3.22 Å. Dy1 has 7 O at 2.29 to 2.34 Å. Dy2 has 7 O at 2.27 to 2.35 Å and 1 Cu at 2.93 Å. Cu has 5 O (2 at 1.97, 2 at 2.00 and 1 at 2.23 Å) and 2 Dy at 2.80 and 2.93 Å [CuO₅ square pyramid]. O1 has 1 Cu at 2.23 Å, 2 Dy at 2.27 and 2.29 Å and 3 Ba (1 at 2.58 and 2 at 2.81 Å). O2 and O3 have 1 Cu at 1.97 to 2.00 Å, 3 Dy at 2.28 to 2.35 Å and 2 Ba at 2.93 to 3.22 Å. The shortest Ba–Cu distance is 3.26 Å, Dy–Dy 3.27 Å, Ba–Dy 3.52 Å and Ba–Ba 3.76 Å.", "DFT ends in this structure both from the starting structure and from a learned potential's guess.", "Formation energy: −2.800 eV per atom, from bcc Ba (space group Im-3m), hcp Dy (space group P6_3/mmc), fcc Cu (space group Fm-3m) and O₂ molecules.", "Magnetism: antiferromagnetic, with no net moment. Spins are opposed in half of the Cu–Cu pairs at 5.01 Å and in all at 5.62 Å. The spins form alternating (011) layers, 4.4 Å apart. The moments within atomic spheres, whose radii are about 0.4 of each atom's shortest bond and so grow with it, are Cu ±0.53, O2 ±0.09, O3 ±0.09 μB. Dy's 4f moment is left out, since its 4f electrons are held in the core.", "This is the lowest state found from 14 collinear starts. On the structure relaxed from parallel spins, rougher runs with fewer k-points give the states these energies in meV per Cu, by the share of Cu–Cu pairs that are opposed: this order (half at 5.01 Å, half at 5.68 Å, none at 6.05 Å and all at 7.09 Å), −24; half at 5.01 Å, half at 5.68 Å, none at 6.05 Å and none at 7.09 Å, −24; none at 5.01 Å, all at 5.68 Å, all at 6.05 Å and none at 7.09 Å, −21; all at 5.01 Å, none at 5.68 Å, all at 6.05 Å and none at 7.09 Å, −18.0; parallel, 0. With the full k-points, and relaxed only where that promised a gain, this state lies 24 meV per Cu below parallel spins. Relaxing this order promised next to no gain, so its structure is the one to which the parallel start relaxed. The list leaves out further states, from −15.9 up. In the list, the state at 0 is a metal.", "Band gap (PBEsol): 0.76 eV, indirect. The least direct gap is 0.77 eV. That is in the zone of the magnetic cell, which is twice as large as the crystal's primitive cell and folds its bands."]}, "run_times": {"this_calculation": ["The learned potential PET-OMat, first guess at the structure, which DFT may not use (36 atoms): 8 s on 4 vCPUs (Intel Xeon).", "Our DFT code, PBEsol single point, 6 runs (36 atoms): from 18 s (40 k-points, light settings) to 91 s (40 k-points, spin-polarised, light settings) on 4 vCPUs (AMD EPYC), summing to 5.5 min.", "Our DFT code, PBEsol single point, 17 runs (spin-polarised): from 23 s (36 atoms, 40 k-points, light settings) to 14 min (72 atoms, 108 k-points) on 16 vCPUs, summing to 27 min.", "Our DFT code, PBEsol relaxation, 3 runs (36 atoms, spin-polarised): from 40 s (36 k-points, 2 steps) to 5.4 min (80 k-points, 7 steps) on 16 vCPUs, summing to 8.5 min.", "Our DFT code, PBEsol single point with band energies, 2 runs (72 atoms, 108 k-points, spin-polarised): 8.3 min (bands at 45 k-points) and 10 min (bands at 47 k-points) on 16 vCPUs (AMD EPYC).", "Together these used 15 vCPU-hours."]}}